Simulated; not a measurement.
{"formula": "In2TeSe2", "space_group": "I4_1md", "property": "point defect", "of": {"defect": "F on Te's site"}, "method": {"name": "DD-RSH-CAM supercell at one k-point, with the atoms held where r²SCAN+rVV10 left them after a search in PBEsol, and corrected for its size", "program": "VASP 6.6.1, with our DFT code for the band gap and the permittivities, and pydefect 0.10.1 for the correction", "known_error": "Seventeen donors' levels were 0.19 eV from measured ones on average, but the six deeper than 0.1 eV were 0.4 off and the worst 1.7."}, "notes": ["Charges from +1 to −3 were calculated, in a supercell of 50 atoms whose images lie 11.4 Å apart. There, at one mean-value k-point, away from Γ, VASP relaxed 18 defect structures with PBEsol, and then, with r²SCAN+rVV10, the best at each charge that the defect held. A relaxation stops, often at its first step in the second functional, once it is predicted to gain under 4 meV more in the first or 8 meV in the second, and that gain is counted. One that runs out of steps may have up to 50 meV left. The size correction (after Kumagai and Oba) uses a static permittivity of 7.5 to 9.4 by axis.", "Only the nearest neighbours are listed, so longer bonds may be left out.", "The remaining notes are on the crystal's structure and ground state.", "The gap in r²SCAN+rVV10 is typically 20 to 30% too narrow, by our tests.", "With spin–orbit coupling a gap in r²SCAN+rVV10 is usually too narrow, so it needn't be nearer the real one than the gap without."], "caution": "Some of these results are doubtful; see the notes after them.", "structure": {"cell": {"a": 7.698, "c": 11.441}, "sites": [["In", "8b", 0, 0.2301, 0], ["Te", "4a", 0, 0, 0.5944], ["Se", "8b", 0, 0.2458, 0.2265]], "relaxed_in": "r²SCAN+rVV10", "starting_structure": "a calculated one, made by putting other elements into a structure from the Materials Project or the Crystallography Open Database and relaxing it with the learned potential PET-OMat"}, "values": {"host_band_gap_eV": 2.7, "stable_charges": [1, -1], "transition_levels": [{"charges": "+1/-1", "above_valence_band_eV": 1.55, "below_conduction_band_eV": 1.15}]}, "ground_state": {"method": "r²SCAN+rVV10", "program": "our DFT code", "energy_above_hull_meV_per_atom": 9, "magnetic_order": "none"}, "notes_on_the_results": {"notes": ["VASP then ran DD-RSH-CAM on five of the defect's structures and on the perfect cell, with the atoms held. Those are the states that were stable in r²SCAN or might become so, and the hybrid hasn't tested any other charge. The valence-band top is the perfect cell's highest level, moved by r²SCAN's step from its k-point to the true top, and the gap of 2.7 eV is DD-RSH-CAM's by our DFT code. These values leave out spin–orbit coupling, which narrows the ground state's gap by 0.16 eV. DD-RSH-CAM's share of exact exchange falls from 100% at short range to 17% at long range, which is the inverse of the crystal's electronic permittivity, and is half way between at 0.4 Å.", "As the Fermi level rises through the gap, the defect's charge goes from +1 to −1. (+1/−1) lies 1.55 eV above the valence-band top and 1.15 eV below the conduction-band bottom. It takes more than one electron at once (negative U), and there the charge 0 lies 0.20 eV higher.", "Counting from the valence-band top, the study from r²SCAN+rVV10's energies, in HSE06's gap of 2.2 eV, has (+1/−1) at 1.12 eV. That puts (+1/−1) 1.08 eV below HSE06's conduction-band bottom.", "At a charge of +1, it has 2 In at 2.19 Å, where Te had 2 In at 2.74 Å, and lies 1.4 Å off the site. At a charge of −1, it has 2 In at 2.16 to 2.26 Å, where Te had 2 In at 2.74 Å (of which 1 In is now 3.93 Å away), and lies 1.9 Å off the site.", "At a charge of 0, DD-RSH-CAM leaves a force of 0.7 eV/Å, net of any in the perfect cell, on an atom of a localised state that misses being stable by 0.20 eV, so that state might gain up to some tenths of an eV by relaxing.", "At a charge of 0 at least one starting structure didn't settle, or rearranged the whole cell, and is left out."]}, "run_times": {"this_property": ["Our DFT code, r²SCAN DFPT permittivity and Born charges with their ground state (10 atoms, 75 k-points, further k-points of its own for the field's response): 31 s on 16 vCPUs (AMD EPYC).", "Our DFT code, RPA@r²SCAN dielectric matrix at one q-point with its ground state (10 atoms, 1 k-point, 1,414 empty bands, 150 eV screening cutoff): 32 s on 16 vCPUs (Intel Xeon).", "Our DFT code, DD-RSH-CAM single point (10 atoms, 3×3×3 k-mesh): 65 s on 16 vCPUs (Intel Xeon).", "Our DFT code, DD-RSH-CAM's screened stand-in single point with band energies (10 atoms, 3×3×3 k-mesh, bands at 1 k-point): 80 s on 16 vCPUs (Intel Xeon).", "Our DFT code, r²SCAN single point, 2 runs (10 atoms): 5 s (3×3×3 k-mesh) and 22 s (5×5×5 k-mesh) on 4 vCPUs.", "Our DFT code, r²SCAN single point with band energies (10 atoms, 3×3×3 k-mesh, bands at 42 k-points): 10 s on 16 vCPUs (Intel Xeon).", "Our DFT code, r²SCAN single point with band energies, 2 runs (10 atoms): 6 s (3×3×3 k-mesh, bands at 3 k-points) and 13 s (75 k-points, bands at 4 k-points) on 4 vCPUs.", "Our DFT code, HSE06 single point with band energies (10 atoms, 3×3×3 k-mesh, bands at 1 k-point): 40 s on 16 vCPUs (Intel Xeon).", "Our DFT code, r²SCAN DFPT Γ-point phonons, permittivity and Born charges with their ground state (10 atoms, 75 k-points, further k-points of its own for the field's response): 46 s on 16 vCPUs (AMD EPYC).", "pydefect, finite-size charge corrections, 23 runs: 2 to 4 s each on 4 vCPUs, summing to 55 s.", "Its runs, timed or not, include those on the perfect crystal, and the semilocal search for the defect's structures."]}}